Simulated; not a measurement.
{"material": "amorphous Si₀.₇Sr₀.₃O₁.₇ on InAs", "family": "amorphous insulators on silicon, germanium and other cubic channels", "design": {"channel": "InAs", "host": "Si", "guest": "Sr", "share": 0.3, "nitrogen": 0}, "what": "one cell of amorphous Si₀.₇Sr₀.₃O₁.₇", "formula": "Sr12O68Si28", "method": "Quenched from the melt with the learned potential PET-MAD, which also gave the vibrations, and relaxed with its cell in r²SCAN (our DFT code). The gap with vibrations is from one snapshot, so its difference from the gap at rest is noisy. A gap is at Γ. It passes over one filled level for every 20 anions, and up to as many empty ones that are spread over fewer than ten atoms. The optical permittivity is from r²SCAN in VASP.", "check_against_measurements": {"summary": "This method failed its check, against internal photoemission from one group on 12 channels and photoemission from seven groups on silicon. Between channels, a change in the insulator's conduction edge over the channel's valence edge was 0.68 eV off (root mean square), where 0.5 was allowed and predicting no change gives 0.70. A change of insulator was 0.69 eV off for electrons, against 0.64, and 0.87 for holes, against 0.92. Without silica, both were about twice as far off as predicting no change. Against internal photoemission, the conduction edges of insulators other than silica lay 0.5 eV too low on silicon, on average, and 0.5 eV too high on germanium. Barriers for holes were 0.7 eV too high on average, and Al₂O₃'s and HfO₂'s on silicon 0.9 to 2.3 eV too high. Nine of the alloy channels weren't compared, SiGe among them. The channel's gap, which the barrier for electrons subtracts, is unchecked, as are the density, the permittivity and the bonds.", "properties": {}}, "caveats": ["By our own rule, a cell is partly crystallised if its cations' strongest Bragg peak is over half a perfect crystal's. Glassy ones have 0.15 to 0.4 of it, and some lie between.", "The hybrid's gaps of these glasses can miss those of real films by about 2 eV either way. Silica's is 9.9 eV against a measured 8.9 (Afanas'ev and Stesmans, 2000)."], "quench_ps": 13.8, "partly_crystallised": false, "density_g_cm3": 2.754, "optical_permittivity_zz": 2.283, "gap_ev": {"r2scan": 4.707, "hse06": 5.764, "dielectric_dependent_pbe0": 8.364, "dielectric_dependent_pbe0_with_vibrations": 8.121}, "cations": {"Si": {"anions_around": 4.0, "median_bond_angstrom": 1.624}, "Sr": {"anions_around": 5.833, "median_bond_angstrom": 2.526}}, "largest_force_left_ev_angstrom": 0.021, "structure_from_learned_potential": {"lattice_angstrom": [[12.102, 0.0, 0.0], [0.0, 12.102, 0.0], [0.0, 0.0, 12.102]], "sites_fractional": [["O", 0.7157, 0.2189, 0.659], ["Si", 0.644, 0.0973, 0.2544], ["O", 0.3084, 0.6078, 0.9642], ["O", 0.7146, 0.2015, 0.208], ["Si", 0.6841, 0.2871, 0.102], ["Si", 0.3429, 0.3666, 0.3686], ["O", 0.335, 0.173, 0.6649], ["O", 0.4369, 0.3103, 0.2904], ["Si", 0.122, 0.9237, 0.217], ["O", 0.4835, 0.9496, 0.7941], ["O", 0.7159, 0.7511, 0.8291], ["Sr", 0.8775, 0.0731, 0.3782], ["Si", 0.0631, 0.1778, 0.8841], ["O", 0.9847, 0.4897, 0.8207], ["O", 0.5721, 0.1404, 0.7795], ["O", 0.7331, 0.7835, 0.2472], ["Si", 0.4381, 0.6892, 0.6562], ["Si", 0.4542, 0.2318, 0.1826], ["O", 0.9246, 0.9337, 0.9934], ["O", 0.0736, 0.0976, 0.9919], ["O", 0.2228, 0.3579, 0.3153], ["O", 0.1043, 0.1094, 0.6203], ["O", 0.0695, 0.1002, 0.3989], ["O", 0.2396, 0.9759, 0.2468], ["O", 0.8043, 0.2527, 0.4471], ["Si", 0.1443, 0.0607, 0.4995], ["Sr", 0.1192, 0.8293, 0.6752], ["O", 0.526, 0.9108, 0.4499], ["O", 0.0316, 0.5137, 0.4576], ["O", 0.5481, 0.2913, 0.1061], ["O", 0.5658, 0.6956, 0.6904], ["O", 0.9424, 0.7104, 0.7666], ["O", 0.7561, 0.0243, 0.7752], ["Si", 0.5008, 0.0664, 0.8643], ["Sr", 0.3288, 0.8988, 0.4113], ["Sr", 0.7989, 0.8497, 0.6774], ["O", 0.7301, 0.599, 0.3543], ["O", 0.3608, 0.7118, 0.3496], ["O", 0.2197, 0.6152, 0.4879], ["O", 0.7076, 0.8465, 0.04], ["Sr", 0.8487, 0.4458, 0.4288], ["O", 0.9729, 0.1384, 0.7953], ["Si", 0.0281, 0.6122, 0.779], ["Sr", 0.1724, 0.1811, 0.2418], ["O", 0.9335, 0.4387, 0.2345], ["O", 0.3674, 0.6241, 0.7504], ["O", 0.5142, 0.1136, 0.2276], ["O", 0.5149, 0.6724, 0.9008], ["Si", 0.1747, 0.5995, 0.988], ["Si", 0.5734, 0.0283, 0.4835], ["O", 0.3391, 0.8026, 0.8689], ["Sr", 0.7507, 0.0382, 0.9732], ["Si", 0.8526, 0.4732, 0.1374], ["Si", 0.0171, 0.4289, 0.9378], ["O", 0.3767, 0.8142, 0.6549], ["O", 0.4782, 0.121, 0.5064], ["Si", 0.3418, 0.6147, 0.435], ["Sr", 0.8551, 0.7401, 0.9675], ["O", 0.6573, 0.0766, 0.3866], ["Si", 0.8012, 0.669, 0.2691], ["O", 0.8939, 0.1301, 0.5908], ["O", 0.736, 0.4072, 0.1363], ["Si", 0.3702, 0.888, 0.7691], ["Sr", 0.5649, 0.7316, 0.3616], ["O", 0.0795, 0.8371, 0.3085], ["O", 0.5352, 0.8529, 0.1932], ["O", 0.0389, 0.7293, 0.4999], ["Si", 0.0287, 0.9837, 0.0506], ["Si", 0.3626, 0.1817, 0.5341], ["O", 0.4321, 0.6382, 0.5343], ["O", 0.3582, 0.3073, 0.4906], ["Si", 0.3845, 0.6718, 0.8771], ["O", 0.1819, 0.1807, 0.8244], ["O", 0.7039, 0.9933, 0.1948], ["O", 0.7349, 0.2469, 0.9878], ["Si", 0.8228, 0.2479, 0.5773], ["Si", 0.6628, 0.8645, 0.16], ["Sr", 0.1098, 0.5274, 0.2651], ["Si", 0.6238, 0.6584, 0.8141], ["Si", 0.98, 0.7941, 0.3937], ["Si", 0.2862, 0.1161, 0.7747], ["O", 0.1676, 0.9315, 0.5158], ["O", 0.6676, 0.5352, 0.8157], ["O", 0.8643, 0.3622, 0.6269], ["O", 0.9252, 0.6956, 0.3166], ["Si", 0.6757, 0.0983, 0.7037], ["O", 0.137, 0.467, 0.9797], ["O", 0.1163, 0.6534, 0.8752], ["Si", 0.0906, 0.6051, 0.5267], ["O", 0.6474, 0.0198, 0.5956], ["O", 0.022, 0.019, 0.187], ["O", 0.2691, 0.979, 0.755], ["O", 0.8955, 0.8824, 0.4377], ["Si", 0.9837, 0.0771, 0.6752], ["O", 0.9114, 0.4629, 0.0143], ["O", 0.377, 0.1196, 0.8729], ["O", 0.5469, 0.0434, 0.9834], ["O", 0.1273, 0.8933, 0.082], ["Sr", 0.399, 0.9798, 0.1043], ["O", 0.9718, 0.9477, 0.6886], ["O", 0.0196, 0.2967, 0.9258], ["Sr", 0.7675, 0.3742, 0.8102], ["O", 0.096, 0.6004, 0.6619], ["O", 0.3745, 0.4963, 0.3843], ["O", 0.269, 0.1122, 0.467], ["O", 0.8222, 0.6077, 0.1475], ["O", 0.1352, 0.6411, 0.1037], ["O", 0.3426, 0.185, 0.1329]]}, "structure_after_r2scan": {"lattice_angstrom": [[12.199, 0.458, 0.289], [0.458, 11.862, 0.263], [0.289, 0.263, 12.219]], "sites_fractional": [["O", 0.7074, 0.2285, 0.6625], ["Si", 0.6436, 0.0983, 0.2565], ["O", 0.3086, 0.5887, 0.9635], ["O", 0.719, 0.1996, 0.2141], ["Si", 0.6937, 0.2914, 0.1081], ["Si", 0.3302, 0.379, 0.3655], ["O", 0.3253, 0.1742, 0.659], ["O", 0.4343, 0.3355, 0.2862], ["Si", 0.1212, 0.9299, 0.2158], ["O", 0.4821, 0.9346, 0.7898], ["O", 0.6978, 0.7612, 0.8156], ["Sr", 0.8785, 0.0944, 0.3699], ["Si", 0.0493, 0.1677, 0.8768], ["O", 0.987, 0.4858, 0.8262], ["O", 0.5518, 0.1362, 0.763], ["O", 0.7263, 0.783, 0.2567], ["Si", 0.4468, 0.6636, 0.6573], ["Si", 0.4577, 0.2525, 0.1844], ["O", 0.9133, 0.913, 0.0147], ["O", 0.0546, 0.073, 0.9746], ["O", 0.2176, 0.3619, 0.3106], ["O", 0.098, 0.1154, 0.6097], ["O", 0.0704, 0.1166, 0.3915], ["O", 0.2328, 0.988, 0.2345], ["O", 0.7983, 0.2685, 0.4515], ["Si", 0.1459, 0.0712, 0.4895], ["Sr", 0.1402, 0.8258, 0.6593], ["O", 0.5394, 0.9068, 0.4673], ["O", 0.0625, 0.5211, 0.4528], ["O", 0.5582, 0.3061, 0.1107], ["O", 0.5741, 0.6578, 0.6859], ["O", 0.9359, 0.7112, 0.78], ["O", 0.7505, 0.0284, 0.7771], ["Si", 0.4919, 0.0547, 0.852], ["Sr", 0.3522, 0.9254, 0.3911], ["Sr", 0.8125, 0.8558, 0.6768], ["O", 0.7519, 0.6004, 0.3758], ["O", 0.3747, 0.7291, 0.3692], ["O", 0.2227, 0.6523, 0.514], ["O", 0.6856, 0.8369, 0.0485], ["Sr", 0.8809, 0.4477, 0.4426], ["O", 0.9618, 0.1492, 0.7857], ["Si", 0.027, 0.6099, 0.7809], ["Sr", 0.1655, 0.2001, 0.2294], ["O", 0.9461, 0.4238, 0.2407], ["O", 0.3744, 0.6024, 0.7541], ["O", 0.5148, 0.1278, 0.2348], ["O", 0.5137, 0.6568, 0.8954], ["Si", 0.1743, 0.5839, 0.9761], ["Si", 0.5796, 0.027, 0.4887], ["O", 0.3341, 0.7886, 0.8623], ["Sr", 0.7427, 0.0311, 0.9741], ["Si", 0.8622, 0.4673, 0.1493], ["Si", 0.0208, 0.4215, 0.9417], ["O", 0.3907, 0.7975, 0.6543], ["O", 0.4743, 0.1202, 0.5019], ["Si", 0.3395, 0.6276, 0.4469], ["Sr", 0.8285, 0.7214, 0.9639], ["O", 0.6599, 0.0726, 0.3859], ["Si", 0.8096, 0.6719, 0.2794], ["O", 0.8864, 0.1252, 0.589], ["O", 0.7488, 0.4052, 0.1436], ["Si", 0.3747, 0.8741, 0.7636], ["Sr", 0.5748, 0.7246, 0.3883], ["O", 0.0837, 0.8411, 0.3121], ["O", 0.5257, 0.8675, 0.2174], ["O", 0.0243, 0.7366, 0.5019], ["Si", 0.0161, 0.9677, 0.0549], ["Si", 0.3561, 0.1868, 0.5292], ["O", 0.4363, 0.6118, 0.5388], ["O", 0.3507, 0.3171, 0.4866], ["Si", 0.3849, 0.6544, 0.8756], ["O", 0.1684, 0.1698, 0.8159], ["O", 0.6948, 0.9933, 0.1869], ["O", 0.7445, 0.2451, 0.9952], ["Si", 0.8155, 0.251, 0.5794], ["Si", 0.6511, 0.8648, 0.1701], ["Sr", 0.1102, 0.5388, 0.2562], ["Si", 0.6288, 0.6528, 0.8124], ["Si", 0.9767, 0.8036, 0.39], ["Si", 0.2792, 0.1079, 0.7668], ["O", 0.1811, 0.9385, 0.5015], ["O", 0.7003, 0.5386, 0.8395], ["O", 0.8679, 0.3554, 0.629], ["O", 0.931, 0.7058, 0.3133], ["Si", 0.6699, 0.1035, 0.7013], ["O", 0.1419, 0.4486, 0.974], ["O", 0.1261, 0.6389, 0.8594], ["Si", 0.0956, 0.615, 0.5276], ["O", 0.6552, 0.0273, 0.5942], ["O", 0.0125, 0.0225, 0.1839], ["O", 0.2727, 0.9712, 0.7414], ["O", 0.8877, 0.8979, 0.4282], ["Si", 0.9823, 0.0796, 0.6711], ["O", 0.9212, 0.4657, 0.0253], ["O", 0.363, 0.1051, 0.8661], ["O", 0.5416, 0.04, 0.9682], ["O", 0.1251, 0.8843, 0.0893], ["Sr", 0.4031, 0.0026, 0.104], ["O", 0.9846, 0.9472, 0.6935], ["O", 0.0123, 0.2876, 0.9308], ["Sr", 0.7882, 0.3624, 0.8187], ["O", 0.0837, 0.5949, 0.6592], ["O", 0.3364, 0.5139, 0.381], ["O", 0.2677, 0.1258, 0.4604], ["O", 0.8284, 0.6047, 0.1634], ["O", 0.1211, 0.6324, 0.0844], ["O", 0.3511, 0.2102, 0.1342]]}, "run_times": ["r²SCAN and HSE06 on the channel's crystal in our DFT code (8 atoms): 52 s on 16 vCPUs (AMD EPYC).", "melt, quench and vibrations of the glass with PET-MAD, 6 runs (108 atoms): 1,005 to 2,732 s each on 4 vCPUs (AMD EPYC, Intel Xeon).", "r²SCAN relaxation of the glass in our DFT code, 6 runs (108 atoms): 101 to 425 s each on 16 vCPUs (AMD EPYC, Intel Xeon).", "levels of the glass in our DFT code, once with HSE06 and twice with dielectric-dependent PBE0, 6 runs (108 atoms): 180 to 678 s each on 16 vCPUs (AMD EPYC, Intel Xeon).", "melt and quench of the insulator on the channel with PET-MAD, 10 runs (262 atoms): 1,154 to 1,690 s each on 16 vCPUs (AMD EPYC).", "r²SCAN relaxation of the stack in our DFT code, 10 runs (262 atoms): 477 to 724 s each on 16 vCPUs (Intel Xeon)."]}